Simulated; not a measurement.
{"material": "amorphous Sn₅₆In₂₀Si₁₅Ga₉ oxide", "nominal_atomic_percent": {"Ga": 3.15, "In": 7.01, "O": 64.97, "Si": 5.25, "Sn": 19.61}, "how_its_cells_were_made": "The learned potential PET-MAD-S 1.6 cooled 6 melts of about 99 atoms (starting temperature 3200 to 3600 K) at 70 to 79 K/ps, with its pressure corrected to DFT's, to 45% of their starting temperature, and then to 300 K in a few ps. VASP, in r²SCAN+rVV10 without spin, then relaxed each glass's atoms and volume at 0 K. Springs kept the hot anions from pairing. So fast a quench leaves more disorder than a real glass has, and the composition may really crystallise or unmix.", "cell": "Number 1 of 6. One cell's values scatter about the glass's.", "atoms_in_the_cell": {"Ga": 3, "In": 7, "O": 65, "Si": 5, "Sn": 20}, "structure": {"method": "A learned potential's quench, last relaxed in r²SCAN+rVV10 by our DFT code.", "cubic_cell_side_angstrom": 10.829, "positions_angstrom": {"Ga": [[10.46, 9.34, 4.22], [10.34, 9.02, 10.24], [9.28, 1.73, 7.95]], "In": [[6.77, 8.55, 10.0], [8.8, 8.15, 6.75], [10.15, 1.06, 1.81], [3.39, 8.4, 10.0], [2.74, 3.78, 1.56], [2.64, 7.85, 5.51], [6.06, 2.72, 8.31]], "O": [[1.55, 1.74, 6.35], [9.4, 10.54, 3.2], [10.59, 4.73, 5.39], [3.35, 5.41, 2.81], [1.36, 5.13, 0.76], [0.48, 2.45, 0.69], [10.75, 5.66, 9.0], [5.8, 4.31, 6.86], [0.65, 8.73, 2.73], [10.13, 7.58, 5.07], [9.15, 9.88, 5.67], [7.92, 4.44, 4.71], [5.35, 7.77, 3.21], [5.65, 2.14, 10.27], [1.42, 6.46, 4.01], [3.17, 2.04, 0.54], [1.17, 6.5, 6.48], [8.56, 9.78, 10.17], [7.68, 1.17, 8.81], [7.86, 6.76, 10.2], [2.48, 0.62, 8.59], [4.79, 8.94, 6.03], [9.22, 4.62, 0.06], [8.34, 6.06, 7.14], [3.89, 6.23, 5.71], [7.11, 8.92, 7.67], [2.69, 7.68, 1.39], [4.47, 5.0, 0.56], [9.55, 3.42, 8.59], [2.58, 3.12, 3.63], [5.54, 2.63, 1.93], [3.12, 10.32, 0.25], [7.34, 7.4, 4.95], [5.12, 7.79, 0.27], [6.17, 0.54, 5.31], [8.85, 1.86, 6.11], [10.1, 8.31, 8.37], [0.92, 10.43, 5.1], [0.26, 10.57, 0.29], [4.44, 10.59, 2.4], [6.89, 4.33, 9.38], [7.78, 7.67, 2.18], [3.67, 0.64, 4.92], [10.03, 5.76, 2.65], [1.93, 8.89, 7.19], [6.35, 10.58, 0.01], [1.59, 0.59, 2.51], [1.44, 2.87, 9.23], [10.25, 7.51, 0.59], [10.51, 0.46, 8.32], [6.88, 9.63, 3.74], [4.65, 1.68, 7.13], [3.1, 9.0, 3.9], [10.74, 2.19, 3.73], [4.08, 3.76, 8.81], [7.16, 4.8, 1.77], [4.9, 9.03, 8.74], [2.94, 4.05, 6.45], [8.48, 1.4, 0.57], [5.1, 2.85, 4.7], [5.61, 5.2, 4.11], [1.35, 8.48, 9.85], [5.65, 6.83, 7.43], [8.03, 2.13, 3.57], [2.96, 6.63, 8.69]], "Si": [[4.9, 1.51, 5.54], [6.95, 8.0, 3.48], [7.81, 0.43, 10.33], [0.26, 6.23, 5.13], [5.57, 8.49, 7.38]], "Sn": [[9.49, 3.26, 4.78], [8.65, 5.27, 8.97], [8.11, 0.36, 4.63], [2.39, 9.65, 2.11], [0.19, 4.04, 10.25], [1.63, 1.06, 10.42], [8.73, 6.22, 1.21], [4.12, 5.4, 7.62], [6.08, 3.88, 0.33], [2.79, 2.55, 7.79], [6.77, 5.7, 5.85], [0.81, 6.78, 1.99], [1.0, 7.24, 8.33], [4.81, 0.88, 0.8], [6.6, 3.57, 3.39], [1.12, 10.69, 7.14], [3.68, 4.54, 4.6], [1.71, 1.41, 4.32], [4.47, 6.66, 1.76], [4.89, 9.84, 4.21]]}}, "density": {"method": "The volume that VASP's r²SCAN+rVV10 gave after the learned potential's quench.", "known_error": "It was 4% from the measured density (root mean square) in 45 oxide glasses and dense films.", "g_per_cm3": 5.97}, "thermal_conductivity": {"method": "Calculated by the harmonic theory of Allen and Feldman, in r²SCAN+rVV10 without spin, by our plane-wave PAW DFT code. That relaxed the cell's atoms again at its volume, to 0.003 eV/Å, and found its force constants by perturbation theory, at 500 eV and Γ. They were interpolated to 4×4×4 wavevectors, with the long-ranged forces of the Born charges. A mode's diffusivity sums its couplings to the others by the heat flux, and we gave that sum's delta function a Gaussian's standard deviation of 1.2 meV, which is four spacings of the lower half of the modes. The modes have Bose–Einstein statistics, and the structure is frozen at every temperature. Anharmonicity, the long free paths of sound waves, any electrons' heat and a film's interfaces are left out.", "known_error": "It usually reads low, and it failed its check on films. For about 55 bulk oxide glasses at room temperature, it gave a median 0.8 of the measured value, and 0.65 to 1.1 for eight in ten. About a quarter of those were measured as diffusivities, which we multiplied by our own heat capacities. For 19 oxide and nitride films the median was 0.8 too, but that range was 0.5 to 1.6, and it predicted the changes between one laboratory's films no better than assuming none. In–Zn and In–Ga–Zn oxides read 0.45 to 0.75, and no oxide of Hf or Zr could be checked. Other temperatures are nearly unchecked, and the cold values can be much lower still, as Si₃N₄'s was at 100 K.", "at_300_k_w_per_m_k": 0.732, "along_x_y_and_z_at_300_k_w_per_m_k": [0.729, 0.748, 0.718], "by_temperature_w_per_m_k": {"100 K": 0.402, "150 K": 0.535, "200 K": 0.625, "250 K": 0.688, "300 K": 0.732, "400 K": 0.786, "500 K": 0.816, "600 K": 0.834}}, "dielectric_response": {"method": "Perturbation theory in r²SCAN+rVV10 by our DFT code, on a shifted 2×2×2 mesh, with the ions' part from the harmonic modes at Γ. One soft mode can dominate that part in a cell.", "known_error": "These weren't themselves checked against measurements. In 356 oxide cells both constants were a median 2% above those of a method in VASP, whose static constant erred by about 25% against measured oxides. That one was 1.6 to 1.8 times too high for five of nine films with much La or Zr, and only 0.4 to 0.6 of the four highest measured constants, those of Nb₂O₅, SrTa₂O₆, LaLuO₃ and a bismuth borate.", "electronic_dielectric_constant": 3.87, "static_dielectric_constant": 11.4, "mean_born_charges_e": {"Ga": 3.15, "In": 3.4, "O": -2.01, "Si": 3.35, "Sn": 4.04}}, "run_times": ["r²SCAN+rVV10 relaxation, perturbation theory with a field and Allen–Feldman sums in our DFT code (100 atoms): 549 s on 16 vCPUs (AMD EPYC)."]}